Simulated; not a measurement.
{"title": "Diffusion of Ti through Ni₂Si, by Ni vacancies", "series": ["Guests in Ni₂Si, on the Ni site", "Ti in silicides, on a metal's site"], "method": "Plane-wave PAW DFT in our DFT code, in a neutral periodic cell of the ideal crystal, of fixed size, at 0 K, with no zero-point energy or spin–orbit coupling. The learned potential PET-OMat-S 1.0 proposed starting structures, and gives none of the values. r²SCAN relaxed them with quicker settings: a 2×2×2 k-mesh, a smearing of 0.2 eV, coarser grids, larger cores for a host's late metals, and plane waves that fade out around 390 eV. r²SCAN's energies are single points at those structures, on a 7×7×6 mesh (interpolated from a coarser one) with that cutoff at 510 eV and a search for lower electronic and magnetic states, and are extrapolated from a smearing of 0.1 eV to none. PBEsol, RPBE and optB86b-vdW gave single points on the coarse mesh, with spin only where r²SCAN has moments and with those structures stretched to each one's own lattice, and take r²SCAN's correction for the mesh.", "search": "The potential found 49 forms and tried 134 paths between them. r²SCAN then made 38 relaxations, screened the saddles that could matter by single points, and made 17 climbing-image elastic bands, from bent starts. No saddle's vibrations were calculated. The search allows one vacancy, within 4.6 Å of the guest, and at most one host atom on a wrong site, so it leaves out clusters of vacancies. This is diffusion through the perfect lattice, while in a real film grain boundaries are often much faster.", "definitions": "The migration barrier is the highest saddle of the lowest path found on which the guest can travel without end, over the defect's lowest form. The pair has to travel as a whole, so the vacancy must also get round the guest, or leave it and come back. A binding energy is positive where the two attract. The activation energies are the highest saddle over the lone guest on its site, with and without the cost of making the vacancy, and hold at low temperature while few guests are paired. But where a vacancy costs less than the binding energy, most guests on these sites are paired in equilibrium, so the one with equilibrium vacancies counts from the pair, and equals the migration barrier. Clusters aren't allowed for. A guest that prefers another sort of site has to pay that difference too. A removed host atom goes to a reservoir at either of two limits. Each is where the host meets that pure element (face-centred cubic Ni; diamond-cubic Si) or, if that comes first, where the other element's vacancies cost nothing. Each method has its own limits, which are named as in r²SCAN. These are outer bounds, which ignore antisites, the host's other compounds and any that the guest would form. A relaxation volume is by how much the defect would swell the crystal at a fixed shape (which the bulk modulus also assumes), and directions are on the conventional cell's three axes.", "known_errors": "Against measurements, the main method's activation energies with equilibrium vacancies, taken at a pure element's chemical potential or midway between the two and not at these records' narrower limits, were 51% off on average (2.25 eV, and at worst 101% too high, for Mo in MoSi₂) for 10 cases in TiC, ZrC, NbC, NiAl, MoSi₂, TiSi₂, CoSi₂ and TiN, and 9 were too high. That misses our mark for the values. The other functionals erred alike. The cell's size and the search's limits explain a part. The rest, which wasn't tested, is probably that real samples are off stoichiometry, and diffuse by clusters of defects or along boundaries. So diffusion in a real film may be many decades faster. The barrier wasn't checked apart from the other terms. In tests, a final mesh 1.6 times as dense moved 9 barriers by 0.01 eV on average (0.4% of their size, and 0.03 eV at most), and 21 vacancies' formation energies by 0.03 eV on average (1.4% of their size, and 0.13 eV at most). Cells of twice the size moved 14 barriers by 0.09 eV on average (3.0% of their size, and 0.39 eV at most), and 12 vacancies' formation energies by 0.07 eV on average (2.3% of their size, and 0.29 eV at most). VASP in our DFT code's place moved 7 barriers by 0.01 eV on average (0.3% of their size, and 0.02 eV at most), and 4 vacancies' formation energies by 0.01 eV on average (0.3% of their size, and 0.02 eV at most). The search can miss a lower path or form. Of 53 routes that a test searched again, twice as hard and with other potentials, 4 ended with a saddle or a resting form over 0.1 eV lower, and 2 with one that much higher, by up to 23% of the barrier. Binding energies are less sure in proportion. The denser mesh moved 7 of them by 0.03 eV on average (9% of their size, and 0.06 eV at most), and the larger cells moved 10 by 0.04 eV (10%, and 0.14 eV at most).", "host": {"name": "Ni₂Si", "structure": "Co₂Si type", "space_group": "Pnma (62)", "r²SCAN lattice constants, Å": [4.93, 3.698, 7.01], "r²SCAN bulk modulus, GPa": 219, "supercell": "96 sites, at least 10.19 Å from their images", "formation energy, eV per atom": {"r²SCAN": -0.53, "PBEsol": -0.62, "RPBE": -0.51, "optB86b-vdW": -0.54}, "r²SCAN mean Bader charges, e": {"Ni": -0.28, "Si": 0.56}, "r²SCAN chemical potentials, in eV from the pure elements'": {"Ni-rich": {"Ni": 0.0, "Si": -1.58}, "Si-rich": {"Ni": -0.79, "Si": 0.0}}}, "values": {"migration barrier, eV": {"r²SCAN": 1.7, "PBEsol": 1.75, "RPBE": 1.51, "optB86b-vdW": 1.64}, "vacancy's formation energy, eV": {"against pure Ni": {"r²SCAN": 1.15, "PBEsol": 1.26, "RPBE": 1.13, "optB86b-vdW": 1.16}, "Ni-rich": {"r²SCAN": 1.15, "PBEsol": 1.26, "RPBE": 1.13, "optB86b-vdW": 1.16}, "Si-rich": {"r²SCAN": 0.36, "PBEsol": 0.32, "RPBE": 0.36, "optB86b-vdW": 0.36}}, "activation energy with equilibrium vacancies, eV": {"Ni-rich": {"r²SCAN": 2.58, "PBEsol": 2.73, "RPBE": 2.42, "optB86b-vdW": 2.57}, "Si-rich": {"r²SCAN": 1.79, "PBEsol": 1.79, "RPBE": 1.65, "optB86b-vdW": 1.76}}, "binding energy of the lowest pair, eV": {"r²SCAN": 0.28, "PBEsol": 0.28, "RPBE": 0.22, "optB86b-vdW": 0.24}, "activation energy at a fixed concentration of vacancies, eV": {"r²SCAN": 1.42, "PBEsol": 1.47, "RPBE": 1.29, "optB86b-vdW": 1.41}, "the path's highest hop that moves the guest": {"in which": "the guest moves 2.18 Å", "its top over the lowest pair, eV": {"r²SCAN": 1.19, "PBEsol": 1.19, "RPBE": 1.09, "optB86b-vdW": 1.18}}, "directions": "That barrier is for travel along [0 1 0] or any equivalent. A vacancy that goes further than 4.6 Å from the guest wasn't tried, and might open more directions at that barrier.", "migration barrier within the (1 0 0) plane or any equivalent (an upper bound), eV": {"r²SCAN": 1.93, "PBEsol": 1.83, "RPBE": 1.74, "optB86b-vdW": 1.81}, "migration barrier in all three dimensions (an upper bound), eV": {"r²SCAN": 1.95, "PBEsol": 1.95, "RPBE": 1.74, "optB86b-vdW": 1.83}, "agreement": "r²SCAN, PBEsol, RPBE and optB86b-vdW put the migration barrier from 1.51 to 1.75 eV, a spread of 14% of r²SCAN's value."}, "rates": {"about": "Each is log₁₀ of a rate in s⁻¹, as ν exp(−E/kT) with that functional's energy. ν is 3.6 THz, the frequency in a sine-shaped well of the limiting hop's r²SCAN height, length and mass. That leaves out the entropy and the number of equivalent hops, which can add two or more decades, and an error of 0.1 eV is 0.75 decades at 400 °C.", "one pair's passages over the highest saddle": {"100 °C": {"r²SCAN": -10.5, "PBEsol": -11.1, "RPBE": -7.8, "optB86b-vdW": -9.6}, "400 °C": {"r²SCAN": -0.2, "PBEsol": -0.6, "RPBE": 1.3, "optB86b-vdW": 0.3}, "800 °C": {"r²SCAN": 4.6, "PBEsol": 4.3, "RPBE": 5.5, "optB86b-vdW": 4.9}}}, "the lowest form, in r²SCAN": {"form": "The guest is on a site of Ni, 0.08 Å from its centre. Empty site: Ni (4.1 Å from the guest).", "guest's nearest atoms' distances, Å": {"Si": [2.54, 2.59, 2.59, 2.63, 2.68, 3.29], "Ni": [2.56, 2.58, 2.59, 2.6, 2.61, 2.63, 2.68, 2.73, 3.2]}, "guest's Bader charge, e": 1.42, "guest's Bader volume, Å³": 9.0, "guest's moment, μB": 0.0, "relaxation volume, Å³": 2.2, "atoms around the guest (x y z from it, Å)": "Si -1.43 2.00 -0.62; Ni 1.58 -1.74 -1.01; Ni 0.67 0.06 2.49; Si 1.27 -1.83 1.31; Si 1.02 0.07 -2.38; Ni 2.51 0.06 0.64; Ni -2.53 0.08 0.62; Ni 1.50 1.89 -0.99; Ni -1.10 -1.77 1.60; Si -1.75 -1.83 -0.68; Si 1.27 1.95 1.32; Ni -1.96 0.13 -1.83; Ni -1.04 1.92 1.64; Ni -0.43 -1.71 -2.67; Si -1.61 0.07 2.87; Ni -0.41 1.88 -2.76; Ni -0.03 -3.45 -0.05"}, "the highest saddle, in r²SCAN": {"on a hop in which": "an atom of Ni moves 2.51 Å", "that atom's nearest atoms' distances, Å": {"Si": [2.18, 2.19, 2.24], "Ni": [2.53, 2.67, 2.73, 2.76]}, "guest's nearest atoms' distances, Å": {"Si": [2.45, 2.47, 2.5, 2.55, 2.74], "Ni": [2.5, 2.51, 2.57, 2.64, 2.64, 2.67, 2.74, 2.95]}, "guest's Bader charge, e": 1.33, "guest's Bader volume, Å³": 9.0, "guest's moment, μB": 0.0, "relaxation volume, Å³": 6.2, "atoms around the guest (x y z from it, Å)": "Si 0.04 0.02 2.45; Si 0.65 -1.90 -1.45; Ni 1.38 1.88 0.89; Si 0.39 2.01 -1.45; Ni 1.38 -1.86 0.96; Si -2.54 0.00 0.23; Ni -0.58 0.00 -2.50; Ni -1.07 -1.86 1.53; Ni -1.08 1.87 1.52; Ni -1.70 -1.83 -0.94; Ni -1.80 1.84 -0.93; Si 2.71 -0.01 0.43; Ni 2.35 1.04 -1.45"}, "path": {"about": "Energies here are r²SCAN's with the quicker settings, over form A, which is the lowest with the final ones. These hops can be repeated without end, and each round advances the guest by 3.7 Å along [0 1 0] on average.", "forms": {"A": {"energy, eV": 0.0, "form": "The guest is on a site of Ni, 0.08 Å from its centre. Empty site: Ni (4.1 Å from the guest)."}, "B": {"energy, eV": 0.1, "form": "The guest is on a site of Ni, 0.06 Å from its centre. Empty site: Ni (3.6 Å from the guest)."}, "C": {"energy, eV": 0.28, "form": "The guest is on a site of Ni, 0.14 Å from its centre. Empty site: Ni (2.4 Å from the guest)."}, "D": {"energy, eV": 0.22, "form": "The guest is on a site of Ni, 0.05 Å from its centre. Empty site: Ni (4.6 Å from the guest)."}, "E": {"energy, eV": 0.26, "form": "The guest is on a site of Ni, 0.07 Å from its centre. Empty site: Ni (4.4 Å from the guest)."}, "F": {"energy, eV": 0.3, "form": "The guest is on a site of Ni, 0.04 Å from its centre. Empty site: Ni (3.7 Å from the guest)."}, "G": {"energy, eV": 0.36, "form": "The guest is on a site of Ni, 0.14 Å from its centre. Empty site: Ni (2.4 Å from the guest)."}, "H": {"energy, eV": 0.85, "form": "The guest is on a site of Ni, 0.28 Å from its centre. Empty site: Ni (2.3 Å from the guest)."}, "I": {"energy, eV": 0.72, "form": "The guest is on a site of Ni, 0.14 Å from its centre. Empty site: Ni (3.9 Å from the guest)."}, "J": {"energy, eV": 0.97, "form": "The guest is on a site of Ni, 0.16 Å from its centre. Empty site: Ni (2.8 Å from the guest)."}}, "hops": [{"from": "B", "to": "C", "in which": "an atom of Ni moves 2.33 Å", "top, eV": 1.22}, {"from": "C", "to": "D", "in which": "an atom of Ni moves 2.5 Å", "top, eV": 1.14}, {"from": "D", "to": "E", "in which": "an atom of Ni moves 2.55 Å", "top, eV": 1.38}, {"from": "E", "to": "F", "in which": "an atom of Ni moves 2.46 Å", "top, eV": 1.64}, {"from": "F", "to": "G", "in which": "an atom of Ni moves 2.42 Å", "top, eV": 1.07}, {"from": "G", "to": "H", "in which": "the guest moves 2.18 Å", "top, eV": 1.22}, {"from": "H", "to": "I", "in which": "an atom of Ni moves 2.69 Å", "top, eV": 1.73}, {"from": "I", "to": "J", "in which": "an atom of Ni moves 2.51 Å", "top, eV": 1.73}, {"from": "J", "to": "I", "in which": "an atom of Ni moves 2.51 Å", "top, eV": 1.73}, {"from": "I", "to": "H", "in which": "an atom of Ni moves 2.69 Å", "top, eV": 1.73}, {"from": "H", "to": "G", "in which": "the guest moves 2.18 Å", "top, eV": 1.22}, {"from": "G", "to": "F", "in which": "an atom of Ni moves 2.42 Å", "top, eV": 1.07}, {"from": "F", "to": "E", "in which": "an atom of Ni moves 2.46 Å", "top, eV": 1.64}, {"from": "E", "to": "D", "in which": "an atom of Ni moves 2.55 Å", "top, eV": 1.38}, {"from": "D", "to": "C", "in which": "an atom of Ni moves 2.5 Å", "top, eV": 1.14}, {"from": "C", "to": "B", "in which": "an atom of Ni moves 2.33 Å", "top, eV": 1.22}]}, "run_times": ["r²SCAN relaxation of the perfect supercell, in our DFT code (96 atoms): 31 s on 16 vCPUs (AMD EPYC).", "r²SCAN single points at the full cutoff, on the fine mesh with a search for lower electronic states, and on the coarse mesh, in our DFT code, 14 runs (95 to 96 atoms): 29 to 50 s each on one H100.", "single points in PBEsol, RPBE, optB86b-vdW, in our DFT code, 4 runs (95 to 96 atoms): 11 to 72 s each on one H100.", "relaxations of a reference crystal or molecule in each functional, in our DFT code, 8 runs (1 to 12 atoms): 6 to 52 s each on 8 vCPUs (AMD EPYC).", "a search for forms and paths with the learned potential PET-OMat-S 1.0, which only proposes structures (95 atoms): 534 s on 8 vCPUs (Intel Xeon).", "a stretch of the search for the lowest path, which is many r²SCAN relaxations and elastic bands, in our DFT code (95 atoms): 239 s on one H100.", "a search for single sites' forms with the learned potential PET-OMat-S 1.0, which only proposes structures, 2 runs (95 to 96 atoms): 145 to 501 s each on 4 vCPUs (AMD EPYC).", "r²SCAN relaxations of one site, in our DFT code, 2 runs (95 to 96 atoms): 171 to 218 s each on 8 vCPUs (AMD EPYC, AMD EPYC 9755)."]}